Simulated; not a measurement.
{"formula": "LiTlOsBr6", "space_group": "P-31c", "property": "magnetic ground state among collinear orders", "method": {"name": "r²SCAN+rVV10", "program": "dft", "known_error": "On insulators without a U in our tests, it told rightly whether a magnet has a net moment or is an antiferromagnet in 124 of 135, missed measured ordered moments by 0.4 μB on average, and gave an order to 9 of 22 that really have none. Its competing phases and elements may have used any of our builds. Put on one zero, their energies agreed within 0.13 meV per atom in nine of ten, but about one magnetic run in fifty ended in another state."}, "notes": ["The moments are spins alone, and a site's is that within a sphere whose radius is about 0.4 of its atom's shortest bond. That holds only a third to three quarters of a 4d or 5d ion's spin.", "The values with spin–orbit coupling rest on a further run, with no atom moved and the spins started along c. All the others leave it out.", "The ground state's two gaps alone don't show whether spin–orbit coupling has inverted the bands.", "Without a U, the gap in r²SCAN+rVV10 of a compound with moments on an open d shell can be several times too narrow.", "With spin–orbit coupling a gap in r²SCAN+rVV10 is usually too narrow, unless the bands are inverted, so it needn't be nearer the real one than the gap without.", "The magnetic orders were compared without spin–orbit coupling, which is strong on Os, and can change which is lowest."], "caution": "Some of these results are doubtful; see the notes after them.", "structure": {"cell": {"a": 6.758, "c": 13.608}, "sites": [["Li", "2c", "1/3", "2/3", 0.25], ["Tl", "2b", 0, 0, 0], ["Os", "2d", "2/3", "1/3", 0.25], ["Br", "12i", 0.0205, 0.3847, 0.6425]], "relaxed_in": "r²SCAN+rVV10", "starting_structure": "a calculated one from the Alexandria database"}, "values": {"magnetic_order": "antiferromagnetic", "kind_of_order_is_decided_in_this_method": true, "net_moment_μB_per_formula_unit": 0.0, "site_moments_μB": {"Os": [1.2, -1.2], "Br": [0.04, -0.04]}, "with_spin_orbit": {"sizes_of_spin_moments_μB": {"Os": 1.08}}, "without_it_on_the_same_k_points": {"sizes_of_spin_moments_μB": {"Os": 1.2}}, "list_of_orders": [{"order": "the ground state's order (spins opposed in none of the Os–Os pairs at 6.76 Å and all at 7.88 Å)", "energy_meV_per_magnetic_atom": -12.9}, {"order": "spins opposed in none of the Os–Os pairs at 6.76 Å and half at 7.88 Å", "energy_meV_per_magnetic_atom": -6.6}, {"order": "spins opposed in 2/3 of the Os–Os pairs at 6.76 Å and 1/3 at 7.88 Å", "energy_meV_per_magnetic_atom": -4.2}, {"order": "spins opposed in 2/3 of the Os–Os pairs at 6.76 Å and half at 7.88 Å", "energy_meV_per_magnetic_atom": -2.2}, {"order": "parallel spins", "energy_meV_per_magnetic_atom": 0}]}, "ground_state": {"method": "r²SCAN+rVV10", "program": "dft", "energy_above_hull_meV_per_atom": 64}, "notes_on_the_results": {"notes": ["By their coarse meshes of k-points, the list's energies can be several meV off.", "Spins are parallel out to 6.76 Å, and opposed in all of the Os–Os pairs at 7.84 Å and in all at 10.35 Å. The spins form alternating (001) layers, 6.8 Å apart. With its spins parallel, the net moment is 2.00 μB per formula unit, which counts the spin outside the spheres too.", "This is the lowest state found from seven collinear starts. The list's distances and energies, per Os, are from rougher runs with fewer k-points, on the structure relaxed from parallel spins. With the two compared states relaxed and with the full k-points, this state lies 13.4 meV per Os below parallel spins. The list leaves out further states, from −0.1 up."]}}